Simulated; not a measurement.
{"formula": "SrMg2In", "space_group": "Cmcm", "property": "Bader charges", "method": {"name": "r²SCAN, with Bader's analysis of the density", "program": "our DFT code", "known_error": "In our tests on over 100 crystals, our DFT code's and VASP's mean charges of an element differed by 0.01 e in the median, and by about 0.3 e at most, in perchlorates, where our DFT code's match a calculation with all the electrons."}, "notes": ["Sites are numbered by element in the order of the structure's list, and are given only where an element's atoms differ by 0.05 e or more.", "A Bader charge is not an oxidation state: in a salt it's usually smaller, and in an alloy it also counts how the atoms share the space.", "Our own script averages the atoms' charges, and gives any maximum of the density on a bond between two like atoms of a non-metal or metalloid to those atoms.", "Electrons between the atoms, as in an electride, count as an atom's unless the density has a maximum there."], "structure": {"cell": {"a": 4.879, "b": 18.621, "c": 10.468}, "sites": [["Sr", "4a", 0, 0, 0], ["Sr", "4c", 0, 0.1923, 0.25], ["Mg", "4c", 0, 0.3883, 0.25], ["Mg", "4c", 0, 0.5505, 0.25], ["Mg", "8f", 0, 0.1977, 0.5947], ["In", "8f", 0, 0.3577, 0.5232]], "relaxed_in": "r²SCAN", "starting_structure": "a calculated one from the Alexandria database"}, "values": {"mean_charges_e": {"Sr": 1.3, "Mg": 0.71, "In": -2.72}, "charges_of_unlike_sites_e": {"Sr1": 1.33, "Sr2": 1.27, "Mg1": 0.96, "Mg2": 0.14, "Mg3": 0.87}, "mean_basin_volumes_Å3": {"Sr": 23.1, "Mg": 19.4, "In": 57.0}}, "ground_state": {"method": "r²SCAN", "program": "our DFT code", "energy_above_hull_meV_per_atom": 57, "magnetic_order": "none"}, "run_times": {"this_property": ["Our DFT code, r²SCAN single point with Bader charges (16 atoms, 240 k-points): 19 s on 16 vCPUs (AMD EPYC)."]}}